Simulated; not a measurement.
{"formula": "LiAgPtCl6", "space_group": "P-31c", "property": "orbital make-up of the electronic states", "method": {"name": "r²SCAN, with Löwdin's projections of the states", "program": "our DFT code", "known_error": "In our tests on 61 crystals, our DFT code and VASP agreed within 0.05 eV on a centre and 1 point on a share nine times in ten, but another choice of orbitals often changes a share by 10 to 60% of itself, and typically moves a centre by 0.1 eV, or by 0.3 for an early metal's d and 0.7 for a metal's p."}, "notes": ["Our DFT code projects the states on free atoms' orbitals, made orthogonal by Löwdin's method, and our own script averages over energy, so counts and shares are approximate.", "A shell's centre is the mean energy of the middle 80% of its filled states, over all its element's atoms, and its marks are the means around their 10% and 90% points. Its count includes its share of the bonds, so a formally empty shell has one too.", "Energies are from the valence-band top, and states are counted down to −12 eV, or −17 for Cl 3p. A shell may have gaps between its marks, so its centre is a mean and needn't be a level. Weight in a distant band can pull a mark far out, and the centre too.", "The shares of the highest filled and the lowest empty state are means over any states that are degenerate with them. Those within 0.3 eV can differ, since a flatter band nearby can outweigh that state.", "The rest of the states lies in shells that aren't named, such as most elements' outer s, or in no orbital, as between the atoms. Most metals' empty p shells aren't projected on, so their neighbours' counts and shares take in part of that weight.", "These states are calculated without spin–orbit coupling, which would split Pt 5d.", "The remaining notes are on the crystal's structure and ground state.", "r²SCAN puts Cu's and Ag's filled d levels too high, so such a compound's gap is typically 1 to 2 eV too narrow, and can close."], "structure": {"cell": {"a": 6.262, "c": 11.66}, "sites": [["Li", "2c", "1/3", "2/3", 0.25], ["Ag", "2b", 0, 0, 0], ["Pt", "2d", "2/3", "1/3", 0.25], ["Cl", "12i", 0.0227, 0.3667, 0.6339]], "relaxed_in": "r²SCAN", "starting_structure": "a calculated one from the Alexandria database"}, "values": {"filled_shells": {"Ag 4d": {"electrons_per_atom": 9.9, "centre_eV": -1.87, "lower_mark_eV": -3.2, "upper_mark_eV": -0.5}, "Pt 5d": {"electrons_per_atom": 8.0, "centre_eV": -3.81, "lower_mark_eV": -5.6, "upper_mark_eV": -0.8}, "Cl 3p": {"electrons_per_atom": 5.4, "centre_eV": -2.51, "lower_mark_eV": -5.2, "upper_mark_eV": -0.7}}, "shares_within_0.3_eV_of_the_valence_band_top_percent": {"Cl 3p": 53, "Ag 4d": 36, "Pt 5d": 9, "the rest": 2}, "shares_within_0.3_eV_of_the_conduction_band_bottom_percent": {"Cl 3p": 52, "Pt 5d": 39, "Ag 4d": 1, "the rest": 9}, "shares_of_the_highest_filled_state_percent": {"Cl 3p": 55, "Ag 4d": 35, "Pt 5d": 9, "the rest": 1}, "shares_of_the_lowest_empty_state_percent": {"Cl 3p": 48, "Pt 5d": 39, "the rest": 13}}, "ground_state": {"method": "r²SCAN", "program": "our DFT code", "energy_above_hull_meV_per_atom": 17, "magnetic_order": "none"}, "run_times": {"this_property": ["Our DFT code, r²SCAN single point with density of states (18 atoms, 75 k-points, 500-point k-mesh for the density of states): 28 s on 16 vCPUs (Intel Xeon)."]}}